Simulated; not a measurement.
{"material": "CuZn(110) on B-ended ReB₂(0001) (rhenium diboride structure)", "family": "metal films on borides", "design": {"metal": "CuZn(110)", "substrate": "ReB2(0001):B"}, "interface": "CuZn(110) on B-ended ReB₂(0001) (rhenium diboride structure)", "metal_structure": "caesium chloride", "model": "A clean film on a clean face, at 0 K. It is strained to a common cell with at least six of its atoms to a layer, and never to a smaller one or a multiple of that, even where the two lattices match, so it usually meets the face at many different sites. The work of adhesion is the work to part them, or twice the metal's surface energy if that is less. The contact angle follows from it by the Young–Dupré equation.", "method": "r²SCAN+rVV10 with PAW at 450 eV, in the DFT code. The learned potential PET-MAD searched for the face's reconstruction and the film's placing, and DFT relaxed the lowest that it found, with the ceramic's lower half held and the film's outer layers rigid. There is no dipole correction. Each material's crystal and surface energy, and an insulator's band edges, were calculated once beforehand, and aren't among this design's timed runs.", "check_against_measurements": {"summary": "The work of adhesion was compared with published wetting, mostly read at second hand (Samsonov 1973, Passerone 2006 and 2007, and others). Nearly all is of liquid drops, whose works were divided by 0.78, the median ratio of the liquids' measured tensions to the calculated surface energies. On 18 pairs, changes were 1.21 J/m² off, against 1.36 for predicting none. All 18 were calculated to wet fully, though 13 were measured at over 90°, perhaps on oxidised faces. Each value is then twice the metal's surface energy, whatever the substrate. With one disputed pair, Cu on TiB₂, the method is no better than predicting no change. The height is unchecked. Those pairs are all on TiB₂, ZrB₂ and HfB₂, so the other borides are unchecked, as are films of Sb, Bi and compounds.", "properties": {"work of adhesion": {"bar": "missed, with an error in a change of 1.21 J/m² where at most 0.45 was allowed, and 55% of signs right where 80% were needed", "least_change_taken_as_resolved": "1.3 J/m²"}}}, "warnings": ["This face's ending names its highest atoms, or an ionic crystal's highest cation, which needn't make up its whole outer plane.", "The film is perfectly ordered, and none of its elements is let gather at a face. Its contact angle is only formal."], "work_of_adhesion_J_per_m2": 2.24, "work_to_part_J_per_m2": 2.24, "work_to_part_before_sides_relax_J_per_m2": 2.5, "work_to_part_by_PET_MAD_J_per_m2": 1.82, "given_back_as_sides_relax_J_per_m2": {"film": 0.12, "ceramic": 0.14}, "contact_angle_degrees": 67, "metal_surface_energy_J_per_m2": 1.61, "ceramic_surface_energy_mean_of_both_faces_J_per_m2": 4.27, "first_layer_above_highest_ceramic_atom_angstrom": 1.81, "first_layer_to_nearest_ceramic_atom": {"Cu–Re": {"least_angstrom": 3.75, "mean_angstrom": 3.88, "film_atoms": 6, "film_atoms_near_the_least": 6, "near_means_within_angstrom": 0.35}, "Cu–B": {"least_angstrom": 2.13, "mean_angstrom": 2.15, "film_atoms": 6, "film_atoms_near_the_least": 6, "near_means_within_angstrom": 0.35}, "Zn–Re": {"least_angstrom": 3.82, "mean_angstrom": 3.92, "film_atoms": 6, "film_atoms_near_the_least": 6, "near_means_within_angstrom": 0.35}, "Zn–B": {"least_angstrom": 2.2, "mean_angstrom": 2.23, "film_atoms": 6, "film_atoms_near_the_least": 6, "near_means_within_angstrom": 0.35}}, "in_the_top_angstrom_of_a_cell_of_the_bare_face": "2 B", "area_angstrom2": 72.7, "film_principal_strains": [0.0175, -0.0031], "angle_as_laid_between_film_shortest_in_plane_bond_and_face_shortest_repeat_degrees": 19.1, "k_mesh": [5, 2, 1], "crystals": ["ReB₂ is indexed in P63/mmc, with a = 2.897 Å, c = 7.457 Å, as DFT relaxed it. It started from the Crystallography Open Database's entry 2310090, which PET-MAD relaxed first.", "CuZn is indexed in Pm-3m, with a = 2.906 Å, as DFT relaxed it. It started from the Crystallography Open Database's entry 9008814, which PET-MAD relaxed first."], "structure_relaxed_by_PET_MAD": {"cell_angstrom": [[-4.346, 2.509, 0.0], [-7.243, -12.545, 0.0], [0.0, 0.0, 31.922]], "elements": ["Re", "Re", "Re", "Re", "Re", "Re", "Re", "Re", "Re", "Re", "B", "B", "B", "B", "B", "B", "B", "B", "B", "B", "B", "B", "B", "B", "B", "B", "B", "B", "B", "B", "Re", "Re", "Re", "Re", "Re", "Re", "Re", "Re", "Re", "Re", "B", "B", "B", "B", "B", "B", "B", "B", "B", "B", "B", "B", "B", "B", "B", "B", "B", "B", "B", "B", "Re", "Re", "Re", "Re", "Re", "Re", "Re", "Re", "Re", "Re", "B", "B", "B", "B", "B", "B", "B", "B", "B", "B", "B", "B", "B", "B", "B", "B", "B", "B", "B", "B", "Re", "Re", "Re", "Re", "Re", "Re", "Re", "Re", "Re", "Re", "B", "B", "B", "B", "B", "B", "B", "B", "B", "B", "B", "B", "B", "B", "B", "B", "B", "B", "B", "B", "Zn", "Zn", "Zn", "Zn", "Zn", "Zn", "Cu", "Cu", "Cu", "Cu", "Cu", "Cu", "Zn", "Zn", "Zn", "Zn", "Zn", "Zn", "Cu", "Cu", "Cu", "Cu", "Cu", "Cu", "Zn", "Zn", "Zn", "Zn", "Zn", "Zn", "Cu", "Cu", "Cu", "Cu", "Cu", "Cu", "Zn", "Zn", "Zn", "Zn", "Zn", "Zn", "Cu", "Cu", "Cu", "Cu", "Cu", "Cu"], "positions_angstrom": [[-7.243, -9.2, 5.5], [-10.14, -9.2, 5.5], [-5.795, -6.691, 5.5], [-8.692, -6.691, 5.5], [-4.346, -4.182, 5.5], [-7.243, -4.182, 5.5], [-2.897, -1.673, 5.5], [-5.795, -1.673, 5.5], [-1.449, 0.836, 5.5], [-4.346, 0.836, 5.5], [-8.692, -8.364, 6.897], [-7.243, -10.873, 6.897], [-7.243, -5.854, 6.897], [-5.794, -8.364, 6.897], [-5.794, -3.345, 6.897], [-4.346, -5.854, 6.897], [-4.346, -0.836, 6.897], [-2.897, -3.345, 6.897], [-2.897, 1.673, 6.897], [-1.449, -0.836, 6.897], [-7.243, -9.2, 7.626], [-10.14, -9.2, 7.626], [-5.795, -6.691, 7.626], [-8.692, -6.691, 7.626], [-4.346, -4.182, 7.626], [-7.243, -4.182, 7.626], [-2.897, -1.673, 7.626], [-5.795, -1.673, 7.626], [-1.449, 0.836, 7.626], [-4.346, 0.836, 7.626], [-8.692, -8.364, 9.138], [-7.243, -10.873, 9.138], [-7.243, -5.854, 9.138], [-5.794, -8.364, 9.138], [-5.794, -3.345, 9.138], [-4.346, -5.854, 9.138], [-4.346, -0.836, 9.138], [-2.897, -3.345, 9.138], [-2.897, 1.673, 9.138], [-1.449, -0.836, 9.138], [-7.243, -9.2, 10.646], [-10.14, -9.2, 10.646], [-5.794, -6.691, 10.646], [-8.692, -6.691, 10.646], [-4.346, -4.182, 10.646], [-7.243, -4.182, 10.646], [-2.897, -1.673, 10.646], [-5.794, -1.673, 10.646], [-1.449, 0.836, 10.646], [-4.346, 0.836, 10.646], [-8.692, -8.364, 11.371], [-7.243, -10.873, 11.371], [-7.243, -5.854, 11.371], [-5.794, -8.364, 11.371], [-5.794, -3.345, 11.371], [-4.346, -5.854, 11.371], [-4.346, -0.836, 11.371], [-2.897, -3.345, 11.371], [-2.897, 1.673, 11.371], [-1.449, -0.836, 11.371], [-7.242, -9.201, 12.889], [-10.139, -9.201, 12.891], [-5.793, -6.692, 12.888], [-8.69, -6.692, 12.888], [-4.343, -4.183, 12.891], [-7.241, -4.183, 12.889], [-2.895, -1.674, 12.888], [-5.792, -1.674, 12.889], [-1.446, 0.835, 12.889], [-4.344, 0.835, 12.889], [-8.691, -8.365, 14.39], [-7.243, -10.875, 14.393], [-7.243, -5.857, 14.387], [-5.794, -8.365, 14.386], [-5.793, -3.349, 14.393], [-4.345, -5.858, 14.389], [-4.343, -0.839, 14.387], [-2.895, -3.348, 14.391], [-10.14, -10.875, 14.389], [-1.447, -0.84, 14.389], [-7.241, -9.199, 15.086], [-10.139, -9.204, 15.102], [-5.795, -6.692, 15.091], [-8.688, -6.692, 15.092], [-4.342, -4.188, 15.102], [-7.245, -4.187, 15.093], [-2.89, -1.678, 15.093], [-5.791, -1.674, 15.087], [-8.695, -11.715, 15.092], [-4.345, 0.833, 15.094], [-8.686, -8.362, 16.605], [-7.254, -10.872, 16.613], [-7.241, -5.849, 16.602], [-5.785, -8.365, 16.601], [-5.796, -3.351, 16.613], [-4.343, -5.86, 16.603], [-4.329, -0.845, 16.601], [-2.898, -3.35, 16.608], [-10.141, -10.88, 16.602], [-1.441, -0.831, 16.606], [-8.678, -10.03, 18.31], [-11.58, -10.034, 18.232], [-7.246, -7.527, 18.413], [-10.141, -7.546, 18.212], [-5.788, -5.022, 18.203], [-8.693, -5.017, 18.372], [-4.344, -2.53, 18.254], [-7.221, -2.51, 18.279], [-2.895, -0.01, 18.356], [-5.777, -0.005, 18.382], [-10.133, -9.201, 18.285], [-8.681, -11.712, 18.301], [-8.694, -6.693, 18.212], [-7.233, -9.191, 18.178], [-7.231, -4.192, 18.302], [-5.795, -6.709, 18.162], [-5.782, -1.662, 18.153], [-4.339, -4.194, 18.349], [-4.338, 0.823, 18.168], [-2.885, -1.686, 18.228], [-9.992, -7.942, 20.346], [-10.04, -4.74, 20.3], [-13.778, -8.167, 20.298], [-13.264, -14.024, 20.292], [-13.868, -11.264, 20.324], [-17.599, -14.657, 20.344], [-11.935, -6.407, 20.252], [-8.108, -6.317, 20.248], [-11.8, -9.694, 20.327], [-15.667, -13.046, 20.334], [-11.488, -12.195, 20.228], [-15.182, -15.621, 20.222], [-11.951, -8.038, 22.283], [-12.268, -5.152, 22.356], [-11.785, -11.029, 22.382], [-15.628, -14.4, 22.371], [-15.834, -11.364, 22.27], [-15.36, -17.228, 22.258], [-10.051, -6.336, 22.26], [-17.598, -16.037, 22.382], [-9.837, -9.368, 22.349], [-13.741, -12.716, 22.335], [-13.906, -9.695, 22.267], [-13.404, -15.571, 22.27], [-9.888, -7.859, 24.367], [-10.13, -4.931, 24.367], [-13.992, -8.277, 24.367], [-13.51, -14.131, 24.367], [-13.751, -11.204, 24.367], [-17.614, -14.55, 24.367], [-12.061, -6.604, 24.367], [-7.956, -6.186, 24.367], [-11.82, -9.531, 24.367], [-15.682, -12.877, 24.367], [-11.578, -12.458, 24.367], [-15.441, -15.804, 24.367], [-11.94, -8.068, 26.422], [-12.182, -5.14, 26.422], [-11.699, -10.995, 26.422], [-15.562, -14.34, 26.422], [-15.803, -11.413, 26.422], [-15.32, -17.268, 26.422], [-10.009, -6.395, 26.422], [-17.493, -16.013, 26.422], [-9.767, -9.322, 26.422], [-13.63, -12.668, 26.422], [-13.872, -9.74, 26.422], [-13.389, -15.595, 26.422]]}, "structure_relaxed_by_DFT": {"cell_angstrom": [[-4.346, 2.509, 0.0], [-7.243, -12.545, 0.0], [0.0, 0.0, 31.922]], "elements": ["Re", "Re", "Re", "Re", "Re", "Re", "Re", "Re", "Re", "Re", "B", "B", "B", "B", "B", "B", "B", "B", "B", "B", "B", "B", "B", "B", "B", "B", "B", "B", "B", "B", "Re", "Re", "Re", "Re", "Re", "Re", "Re", "Re", "Re", "Re", "B", "B", "B", "B", "B", "B", "B", "B", "B", "B", "B", "B", "B", "B", "B", "B", "B", "B", "B", "B", "Re", "Re", "Re", "Re", "Re", "Re", "Re", "Re", "Re", "Re", "B", "B", "B", "B", "B", "B", "B", "B", "B", "B", "B", "B", "B", "B", "B", "B", "B", "B", "B", "B", "Re", "Re", "Re", "Re", "Re", "Re", "Re", "Re", "Re", "Re", "B", "B", "B", "B", "B", "B", "B", "B", "B", "B", "B", "B", "B", "B", "B", "B", "B", "B", "B", "B", "Zn", "Zn", "Zn", "Zn", "Zn", "Zn", "Cu", "Cu", "Cu", "Cu", "Cu", "Cu", "Zn", "Zn", "Zn", "Zn", "Zn", "Zn", "Cu", "Cu", "Cu", "Cu", "Cu", "Cu", "Zn", "Zn", "Zn", "Zn", "Zn", "Zn", "Cu", "Cu", "Cu", "Cu", "Cu", "Cu", "Zn", "Zn", "Zn", "Zn", "Zn", "Zn", "Cu", "Cu", "Cu", "Cu", "Cu", "Cu"], "positions_angstrom": [[-7.243, -9.2, 5.5], [-10.14, -9.2, 5.5], [-5.795, -6.691, 5.5], [-8.692, -6.691, 5.5], [-4.346, -4.182, 5.5], [-7.243, -4.182, 5.5], [-2.897, -1.673, 5.5], [-5.795, -1.673, 5.5], [-1.449, 0.836, 5.5], [-4.346, 0.836, 5.5], [-8.692, -8.364, 6.897], [-7.243, -10.873, 6.897], [-7.243, -5.854, 6.897], [-5.794, -8.364, 6.897], [-5.794, -3.345, 6.897], [-4.346, -5.854, 6.897], [-4.346, -0.836, 6.897], [-2.897, -3.345, 6.897], [-2.897, 1.673, 6.897], [-1.449, -0.836, 6.897], [-7.243, -9.2, 7.626], [-10.14, -9.2, 7.626], [-5.795, -6.691, 7.626], [-8.692, -6.691, 7.626], [-4.346, -4.182, 7.626], [-7.243, -4.182, 7.626], [-2.897, -1.673, 7.626], [-5.795, -1.673, 7.626], [-1.449, 0.836, 7.626], [-4.346, 0.836, 7.626], [-8.692, -8.364, 9.138], [-7.243, -10.873, 9.138], [-7.243, -5.854, 9.138], [-5.794, -8.364, 9.138], [-5.794, -3.345, 9.138], [-4.346, -5.854, 9.138], [-4.346, -0.836, 9.138], [-2.897, -3.345, 9.138], [-2.897, 1.673, 9.138], [-1.449, -0.836, 9.138], [-7.243, -9.2, 10.646], [-10.14, -9.2, 10.646], [-5.794, -6.691, 10.646], [-8.692, -6.691, 10.646], [-4.346, -4.182, 10.646], [-7.243, -4.182, 10.646], [-2.897, -1.673, 10.646], [-5.794, -1.673, 10.646], [-1.449, 0.836, 10.646], [-4.346, 0.836, 10.646], [-8.692, -8.364, 11.371], [-7.243, -10.873, 11.371], [-7.243, -5.854, 11.371], [-5.794, -8.364, 11.371], [-5.794, -3.345, 11.371], [-4.346, -5.854, 11.371], [-4.346, -0.836, 11.371], [-2.897, -3.345, 11.371], [-2.897, 1.673, 11.371], [-1.449, -0.836, 11.371], [-7.243, -9.198, 12.867], [-10.14, -9.199, 12.868], [-5.796, -6.692, 12.864], [-8.69, -6.69, 12.863], [-4.345, -4.182, 12.869], [-7.241, -4.18, 12.866], [-2.895, -1.673, 12.864], [-5.793, -1.67, 12.868], [-1.447, 0.838, 12.865], [-4.347, 0.835, 12.866], [-8.691, -8.361, 14.38], [-7.24, -10.873, 14.384], [-7.242, -5.853, 14.375], [-5.792, -8.36, 14.376], [-5.79, -3.345, 14.383], [-4.342, -5.853, 14.378], [-4.341, -0.835, 14.378], [-2.896, -3.344, 14.381], [-10.138, -10.869, 14.379], [-1.447, -0.836, 14.378], [-7.238, -9.193, 15.062], [-10.136, -9.2, 15.087], [-5.797, -6.693, 15.066], [-8.686, -6.685, 15.07], [-4.341, -4.185, 15.086], [-7.242, -4.182, 15.071], [-2.888, -1.671, 15.072], [-5.79, -1.665, 15.061], [-8.694, -11.709, 15.07], [-4.347, 0.832, 15.071], [-8.676, -8.354, 16.585], [-7.256, -10.853, 16.595], [-7.224, -5.839, 16.57], [-5.783, -8.374, 16.578], [-5.796, -3.33, 16.595], [-4.357, -5.867, 16.576], [-4.328, -0.852, 16.579], [-2.897, -3.346, 16.59], [-10.153, -10.885, 16.575], [-1.43, -0.82, 16.576], [-8.68, -10.016, 18.279], [-11.584, -10.031, 18.214], [-7.247, -7.521, 18.484], [-10.132, -7.531, 18.186], [-5.789, -5.014, 18.16], [-8.688, -5.012, 18.375], [-4.338, -2.52, 18.251], [-7.234, -2.5, 18.241], [-2.896, 0.002, 18.352], [-5.776, 0.001, 18.422], [-10.14, -9.188, 18.294], [-8.687, -11.701, 18.276], [-8.666, -6.681, 18.177], [-7.232, -9.17, 18.149], [-7.24, -4.18, 18.278], [-5.798, -6.717, 18.115], [-5.783, -1.646, 18.111], [-4.341, -4.181, 18.397], [-4.343, 0.821, 18.129], [-2.868, -1.674, 18.185], [-9.972, -7.974, 20.364], [-10.025, -4.701, 20.291], [-13.72, -8.167, 20.306], [-13.242, -13.979, 20.29], [-13.903, -11.271, 20.34], [-17.6, -14.688, 20.339], [-11.879, -6.426, 20.251], [-8.136, -6.343, 20.267], [-11.77, -9.701, 20.319], [-15.701, -13.044, 20.355], [-11.479, -12.152, 20.214], [-15.111, -15.579, 20.22], [-11.938, -8.049, 22.279], [-12.314, -5.184, 22.361], [-11.846, -11.035, 22.382], [-15.651, -14.432, 22.382], [-15.854, -11.335, 22.264], [-15.377, -17.206, 22.253], [-10.054, -6.298, 22.249], [-17.653, -16.05, 22.384], [-9.859, -9.416, 22.374], [-13.794, -12.733, 22.356], [-13.941, -9.675, 22.289], [-13.398, -15.579, 22.254], [-9.906, -7.866, 24.36], [-10.147, -4.939, 24.36], [-14.01, -8.284, 24.36], [-13.527, -14.139, 24.36], [-13.769, -11.212, 24.36], [-17.632, -14.557, 24.36], [-12.079, -6.612, 24.36], [-7.974, -6.194, 24.36], [-11.837, -9.539, 24.36], [-15.7, -12.884, 24.36], [-11.596, -12.466, 24.36], [-15.459, -15.812, 24.36], [-11.958, -8.075, 26.414], [-12.199, -5.148, 26.414], [-11.716, -11.003, 26.414], [-15.579, -14.348, 26.414], [-15.821, -11.421, 26.414], [-15.338, -17.275, 26.414], [-10.026, -6.403, 26.415], [-17.511, -16.021, 26.415], [-9.785, -9.33, 26.415], [-13.648, -12.675, 26.415], [-13.889, -9.748, 26.415], [-13.406, -15.603, 26.415]]}, "notes_on_the_results": {"warnings": ["The ceramic's top, from which the height is taken, is at its highest B, and 0.25 Å above the bare face's. Of the atoms in its outer 1 Å, 6 of 20 B have risen by 0.11 to 0.25 Å. The rest have kept their heights within 0.1 Å."]}, "run_times": ["search of a film's placings with PET-MAD (168 atoms): 82 s on 16 vCPUs (Intel Xeon).", "r²SCAN+rVV10 relaxation of a slab, 5 runs (48 to 168 atoms): 56 to 442 s each on 16 vCPUs (AMD EPYC, Intel Xeon)."]}